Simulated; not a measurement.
{"formula": "Rb2GeS3", "space_group": "C2/m", "property": "dielectric response", "method": {"name": "r²SCAN perturbation theory for the field, and r²SCAN+rVV10 finite displacements for the vibrations, at 0 K", "program": "dft", "known_error": "In our tests against measurements, in r²SCAN, electronic permittivities of main-group and closed-shell compounds were typically 4% too high (65 crystals), and static ones under 20 were 4% off (85, mostly measured at room temperature)."}, "notes": ["The indices and the reflectance, at normal incidence, hold well below the gap and above the vibrations, and the polarisability is by Clausius and Mossotti's relation. A single permittivity is a mean over directions, and the single index and the reflectance follow from the mean electronic permittivity. The principal indices are listed lowest first, and the birefringence is their spread.", "Tensors have x along a and y in the plane of a and b, and a Born tensor is that of the atom at its site's listed position, with a row for each direction of the field. An element's sites are numbered in the structure's order.", "The listed frequencies are harmonic, at Γ and transverse, with each degenerate set given once. Stability away from Γ wasn't calculated.", "The remaining notes are on the crystal's structure and ground state.", "The gap in r²SCAN+rVV10 is typically 20 to 30% too narrow, by our tests."], "caution": "The crystal's structure or ground state is in some doubt; see the notes after the results.", "values": {"static_permittivity": 6.85, "electronic_permittivity": 3.47, "ionic_permittivity": 3.39, "refractive_index": 1.86, "principal_refractive_indices": [1.785, 1.866, 1.93], "birefringence": 0.145, "reflectance_below_the_gap": 0.091, "electronic_polarisability_Å3_per_formula_unit": 19.4, "static_permittivity_tensor": [[7.65, 0, 0], [0, 6.2, 0], [0, 0, 6.7]], "electronic_permittivity_tensor": [[3.51, 0, 0.07], [0, 3.19, 0], [0.07, 0, 3.7]], "born_charges_e": [{"site": "Rb1", "mean": 1.23, "tensor": [[1.12, 0, 0.24], [0, 1.27, 0], [0.13, 0, 1.31]]}, {"site": "Rb2", "mean": 1.24, "tensor": [[1.28, 0, -0.16], [0, 1.21, 0], [-0.07, 0, 1.22]]}, {"site": "Ge", "mean": 2.42, "tensor": [[2.63, 0, 0.22], [0, 1.36, 0], [0.26, 0, 3.28]]}, {"site": "S1", "mean": -1.64, "tensor": [[-1.09, 0, -0.48], [0, -1.68, 0], [-0.49, 0, -2.16]]}, {"site": "S2", "mean": -1.64, "tensor": [[-2.41, 0, -0.16], [0, -1.08, 0], [-0.35, 0, -1.43]]}, {"site": "S3", "mean": -1.61, "tensor": [[-1.53, 0, 0.34], [0, -1.07, 0], [0.52, 0, -2.22]]}], "infrared_active_frequencies_cm-1": [55, 56, 73, 79, 84, 103, 126, 130, 162, 193, 206, 317, 349, 393, 438], "permittivity_that_each_adds": [0.05, 0.9, 0.06, 0.09, 0.73, 0.31, 0.17, 0.0, 0.13, 0.3, 0.06, 0.23, 0.09, 0.1, 0.15], "other_optical_frequencies_cm-1": [30, 51, 53, 63, 78, 82, 90, 95, 111, 153, 157, 170, 172, 220, 273, 361, 420, 437], "highest_polar_longitudinal_frequency_cm-1": 466}, "structure": {"cell": {"a": 13.328, "b": 6.864, "c": 9.581, "beta": 124.89}, "sites": [["Rb", "4i", 0.082, 0, 0.3626], ["Rb", "4i", 0.3059, 0, 0.1844], ["Ge", "4i", 0.3804, 0, 0.8144], ["S", "4g", 0, 0.2552, 0], ["S", "4i", 0.2035, 0, 0.7739], ["S", "4i", 0.3873, 0, 0.5949]], "relaxed_in": "r²SCAN+rVV10", "starting_structure": "a measured one from the Crystallography Open Database"}, "ground_state": {"method": "r²SCAN+rVV10", "program": "dft", "energy_above_hull_meV_per_atom": 0, "magnetic_order": "none"}, "notes_on_the_results": {"notes": ["Of the 3.39 that the ions add to the mean permittivity, 0.90 comes from the vibration at 56 cm⁻¹ (kinetic energy 54% Rb and 37% S), 0.73 from that at 84 cm⁻¹ (49% Rb, 27% Ge and 25% S) and 0.31 from that at 103 cm⁻¹ (58% Rb, 24% Ge and 19% S). The polar vibrations' mean frequency, weighted by what each adds and taken over inverse squares, is 84 cm⁻¹.", "The lowest optical vibration's kinetic energy is 50% Rb and 44% S, and the highest one's 62% S and 38% Ge.", "The structure's symmetry forbids piezoelectricity.", "The remaining notes are on the crystal's structure and ground state.", "Learned potentials relaxed some other structures of this formula and put them higher, and DFT didn't calculate them, so one may still be lower."]}, "run_times": {"this_property": ["r²SCAN+rVV10 finite-difference Γ-point phonons with their ground state (12 atoms, 45 k-points): 7 s on one H100 GPU.", "r²SCAN DFPT permittivity and Born charges with their ground state (12 atoms, 45 k-points, further k-points of its own for the field's response): 94 s on 4 vCPUs (Intel Xeon Platinum 8488C).", "Together these used 6.3 vCPU-minutes and 7 s of an H100."]}}